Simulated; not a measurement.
{"material": "GaN with Mg on 8.33% of the cation sites and Zr on 8.33% of the cation sites, stress-free", "series": ["Wurtzites with 4 Mg on cation sites and 4 Zr on cation sites, in a cell of 48 formula units, stress-free: the host changes", "GaN with 4 Mg on cation sites and 4 X on cation sites, in a cell of 48 formula units, stress-free: the element X changes", "GaN with n Mg on cation sites and n Zr on cation sites, in a cell of 48 formula units, stress-free: the number n changes", "GaN with 4 X on cation sites and 4 Zr on cation sites, in a cell of 48 formula units, stress-free: the element X changes"], "method": "Plane-wave PAW DFT in our DFT code, with static nuclei, in a neutral periodic cell of 48 formula units, Ga40Mg4Zr4N48. Structures were searched with the learned potential PET-MAD, which also proposed the steps, and relaxed on r²SCAN+rVV10's forces at the k-point (¼, ¼, ¼). Values in r²SCAN, PBEsol and LDA are each relaxed again in that functional, on its own lattice, and HSE06's are single points on the r²SCAN+rVV10 structures. Energies, gaps and charges are taken on four k-points that include Γ, after a search for lower electronic states, which also tries spin in the main method, and in the others if the gap is narrow. A gap is between the last filled and the first empty level there, a defect's included. The smooth cutoff is centred at 570 eV, or 510 eV in HSE06. The cell's size and c/a are free, and it keeps its hexagonal or cubic shape. The cations are in one fixed quasi-random arrangement. Coordinations are Hoppe's effective ones, with their weighted bond lengths. The layered structure is the wurtzite's own cell, relaxed with each column's mean buckling held at zero, so it needn't be a minimum. Rock salt and zinc blende have a quasi-random arrangement of their own. Two cells' levels are lined up by the mean electrostatic potential at their N atoms. There is no vibrational, surface or interface energy.", "known_errors": ["The checks against measurements give mean differences, for r²SCAN+rVV10 unless another method is named. Our marks were set beforehand. A value's is in brackets, and changes between compositions or stresses have to be within 50% of their size, with 80% going the right way.", "The lattice constant a, against AlScN and GaScN films: 0.8% off on 13 values (mark 1%); the changes are 31% off; 9 of 9 go the right way. This met our marks.", "The ratio c/a, against AlScN, AlBN, GaScN and ZnMgO films: 0.9% off on 20 values (mark 1.5%); the changes are 33% off; 12 of 12 go the right way. This met our marks.", "The HSE06 gap, against AlScN, AlBN, AlYN and ZnMgO films: 12% off on 13 values (mark 10%); the changes are 39% off; 7 of 8 go the right way. This missed our marks.", "The dopant's share past which rock salt is lower than wurtzite, against where it first appears in films: 33% off on 4 values (mark 25%). This missed our marks. It's 49% against 35 to 40% in AlScN, 37% against 58% in ZnMgO, and 19% against 30% in AlCrN.", "Other dopants weren't checked, nor the effects of vacancies or strain.", "VASP's r²SCAN+rVV10 differs by 1% on 7 energies (of 339 meV per formula unit on average).", "In undoped crystals, on 33 energies (of 350 meV per formula unit on average), the differences from the RPA are 3% for r²SCAN+rVV10, 5% for r²SCAN, 9% for PBEsol, 6% for LDA and 4% for HSE06.", "A doped cell's stress-free phases are searched twice, the second time harder. So a lower form may remain.", "Another quasi-random arrangement of the dopants changed 36 energies between phases by 5% on average, and 27 meV per formula unit at most."], "energy_over_the_wurtzite_phase_meV_per_formula_unit": {"layered hexagonal (held flat)": {"r²SCAN+rVV10": 338.6, "r²SCAN": 346.1, "PBEsol": 319.5, "LDA": 330.2, "HSE06": 340.5, "methods_agree_on_the_sign": "yes"}, "rock salt": {"r²SCAN+rVV10": 625.1, "r²SCAN": 679.6, "PBEsol": 593.0, "LDA": 601.2, "HSE06": 683.5, "methods_agree_on_the_sign": "yes"}, "zinc blende": {"r²SCAN+rVV10": 20.0, "r²SCAN": 20.1, "PBEsol": 17.4, "LDA": 16.7, "HSE06": 25.1, "methods_agree_on_the_sign": "yes"}}, "lowest_of_these": {"r²SCAN+rVV10": "wurtzite", "r²SCAN": "wurtzite", "PBEsol": "wurtzite", "LDA": "wurtzite", "HSE06": "wurtzite"}, "changes": {"from": "GaN, stress-free", "the layered hexagonal (held flat) phase's energy over the wurtzite phase's, in meV per formula unit": {"r²SCAN+rVV10": -151.6, "r²SCAN": -149.3, "PBEsol": -148.6, "LDA": -156.8, "HSE06": -149.2, "methods_agree_on_the_sign": "yes"}, "the rock salt phase's energy over the wurtzite phase's, in meV per formula unit": {"r²SCAN+rVV10": -266.2, "r²SCAN": -267.5, "PBEsol": -267.5, "LDA": -279.4, "HSE06": -271.6, "methods_agree_on_the_sign": "yes"}, "the zinc blende phase's energy over the wurtzite phase's, in meV per formula unit": {"r²SCAN+rVV10": 6.3, "r²SCAN": 6.1, "PBEsol": 5.8, "LDA": 5.9, "HSE06": 6.2, "methods_agree_on_the_sign": "yes"}, "the wurtzite phase's gap, in eV": {"r²SCAN+rVV10": -0.08, "r²SCAN": -0.07, "PBEsol": -0.07, "LDA": -0.11, "HSE06": -0.13, "methods_agree_on_the_sign": "yes"}, "the wurtzite phase's last filled and first empty levels, in eV": {"HSE06": [-0.04, -0.18]}}, "phases": {"wurtzite": {"search": "PET-MAD relaxed 51 starts, of which 51 kept this phase, and r²SCAN+rVV10 refined 2.", "r²SCAN+rVV10": {"a_A": 3.232, "c_A": 5.192, "c_over_a": 1.606, "mean_u": 0.3808, "least_and_most_buckling_of_a_column_A": [0.45, 0.67], "volume_per_cation_site_A3": 23.49, "by_element": {"Ga": {"coordination": 4.0, "bond_A": 1.95, "bader_charge_e": 1.66}, "Mg": {"coordination": 4.0, "bond_A": 2.059, "bader_charge_e": 1.7}, "Zr": {"coordination": 4.0, "bond_A": 2.06, "bader_charge_e": 2.3}, "N": {"coordination": 3.9, "bond_A": 1.966, "bader_charge_e": -1.71}}}, "r²SCAN": {"a_A": 3.239, "c_A": 5.204}, "PBEsol": {"a_A": 3.237, "c_A": 5.201}, "LDA": {"a_A": 3.207, "c_A": 5.155}, "gap_eV": {"r²SCAN+rVV10": 2.29, "r²SCAN": 2.29, "PBEsol": 1.82, "LDA": 2.02, "HSE06": 3.13}}, "layered hexagonal (held flat)": {"r²SCAN+rVV10": {"a_A": 3.363, "c_A": 4.662, "c_over_a": 1.386, "mean_u": 0.5, "least_and_most_buckling_of_a_column_A": [0.0, 0.0], "volume_per_cation_site_A3": 22.83, "by_element": {"Ga": {"coordination": 3.7, "bond_A": 1.957, "bader_charge_e": 1.69}, "Mg": {"coordination": 4.3, "bond_A": 2.095, "bader_charge_e": 1.71}, "Zr": {"coordination": 4.4, "bond_A": 2.091, "bader_charge_e": 2.33}, "N": {"coordination": 3.7, "bond_A": 1.976, "bader_charge_e": -1.75}}}, "r²SCAN": {"a_A": 3.364, "c_A": 4.7}, "PBEsol": {"a_A": 3.369, "c_A": 4.668}, "LDA": {"a_A": 3.34, "c_A": 4.621}, "gap_eV": {"r²SCAN+rVV10": 1.77, "r²SCAN": 1.75, "PBEsol": 1.31, "LDA": 1.53, "HSE06": 2.56}, "last_filled_and_first_empty_levels'_shifts_from_the_wurtzite_phase_eV": {"HSE06": [0.55, -0.01]}}, "rock salt": {"search": "PET-MAD relaxed 51 starts, of which 51 kept this phase, and r²SCAN+rVV10 refined 2.", "r²SCAN+rVV10": {"a_A": 4.263, "volume_per_cation_site_A3": 19.37, "by_element": {"Ga": {"coordination": 5.9, "bond_A": 2.115, "bader_charge_e": 1.74}, "Zr": {"coordination": 5.9, "bond_A": 2.181, "bader_charge_e": 2.39}, "Mg": {"coordination": 5.9, "bond_A": 2.189, "bader_charge_e": 1.72}, "N": {"coordination": 5.9, "bond_A": 2.126, "bader_charge_e": -1.79}}}, "r²SCAN": {"a_A": 4.272}, "PBEsol": {"a_A": 4.271}, "LDA": {"a_A": 4.233}, "gap_eV": {"r²SCAN+rVV10": 1.7, "r²SCAN": 1.68, "PBEsol": 1.13, "LDA": 1.17, "HSE06": 2.43}, "last_filled_and_first_empty_levels'_shifts_from_the_wurtzite_phase_eV": {"HSE06": [0.14, -0.55]}}, "zinc blende": {"search": "PET-MAD relaxed 51 starts, of which 51 kept this phase, and r²SCAN+rVV10 refined 2.", "r²SCAN+rVV10": {"a_A": 4.547, "volume_per_cation_site_A3": 23.51, "by_element": {"Ga": {"coordination": 4.0, "bond_A": 1.951, "bader_charge_e": 1.64}, "Zr": {"coordination": 4.0, "bond_A": 2.055, "bader_charge_e": 2.28}, "Mg": {"coordination": 4.0, "bond_A": 2.051, "bader_charge_e": 1.69}, "N": {"coordination": 4.0, "bond_A": 1.966, "bader_charge_e": -1.7}}}, "r²SCAN": {"a_A": 4.557}, "PBEsol": {"a_A": 4.554}, "LDA": {"a_A": 4.513}, "gap_eV": {"r²SCAN+rVV10": 2.07, "r²SCAN": 2.07, "PBEsol": 1.6, "LDA": 1.81, "HSE06": 2.93}, "last_filled_and_first_empty_levels'_shifts_from_the_wurtzite_phase_eV": {"HSE06": [0.05, -0.15]}}}, "r²SCAN+rVV10_structure_of_the_wurtzite_phase": {"cell_A": [[9.697, 0.0, 0.0], [0.0, 11.197, 0.0], [0.0, 0.0, 10.385]], "fractional_positions": {"Ga": "0.9990 0.9994 0.9981; 0.1664 0.2467 0.9981; 0.0020 0.1619 0.2514; 0.1645 0.4081 0.2499; 0.9995 0.9986 0.5021; 0.1649 0.2442 0.5026; 0.9998 0.1658 0.7499; 0.1658 0.4132 0.7507; 0.0047 0.5021 0.9947; 0.1607 0.7553 0.9946; 0.0012 0.6719 0.2545; 0.1631 0.9244 0.2530; 0.9969 0.5005 0.5071; 0.1618 0.7581 0.5050; 0.0011 0.6685 0.7483; 0.1666 0.9193 0.7496; 0.3334 0.9998 0.9982; 0.5015 0.2487 0.9985; 0.3322 0.1673 0.2509; 0.5005 0.4038 0.2510; 0.5017 0.2423 0.5036; 0.3348 0.1627 0.7500; 0.3335 0.4933 0.9993; 0.4998 0.7555 0.9900; 0.5016 0.9290 0.2546; 0.5023 0.7584 0.5084; 0.4979 0.9190 0.7500; 0.8320 0.2456 0.9936; 0.6658 0.1595 0.2521; 0.6684 0.9982 0.5030; 0.8334 0.2453 0.5055; 0.6648 0.1658 0.7505; 0.8341 0.4167 0.7531; 0.6624 0.4987 0.9906; 0.8381 0.7534 0.9936; 0.8350 0.9237 0.2523; 0.6714 0.4987 0.5110; 0.8364 0.7529 0.5062; 0.6686 0.6690 0.7495; 0.8352 0.9179 0.7514", "Mg": "0.3327 0.0020 0.4996; 0.5003 0.4119 0.7510; 0.3314 0.6685 0.7580; 0.6669 0.0002 0.9964", "Zr": "0.3276 0.6707 0.2288; 0.3323 0.4983 0.4966; 0.8370 0.4122 0.2446; 0.6689 0.6732 0.2483", "N": "0.9992 0.0020 0.1875; 0.1632 0.2471 0.1873; 0.9981 0.1650 0.4394; 0.1527 0.4113 0.4374; 0.9991 0.0022 0.6892; 0.1656 0.2480 0.6905; 0.0000 0.1661 0.9384; 0.1663 0.4140 0.9405; 0.0108 0.5069 0.1863; 0.1525 0.7610 0.1859; 0.9989 0.6646 0.4413; 0.1577 0.9159 0.4365; 0.0002 0.4995 0.6934; 0.1596 0.7550 0.6896; 0.0008 0.6656 0.9375; 0.1654 0.9189 0.9400; 0.3315 0.0018 0.1902; 0.5024 0.2435 0.1892; 0.3322 0.1775 0.4352; 0.5142 0.4116 0.4393; 0.3313 0.9991 0.6955; 0.4996 0.2402 0.6870; 0.3331 0.1672 0.9410; 0.4979 0.4157 0.9484; 0.3333 0.4863 0.1984; 0.5019 0.7648 0.1839; 0.3331 0.6773 0.4332; 0.5084 0.9154 0.4387; 0.3247 0.4968 0.6871; 0.5065 0.7527 0.6921; 0.3301 0.6641 0.9672; 0.4922 0.9153 0.9364; 0.6691 0.9991 0.1945; 0.8341 0.2393 0.1862; 0.6698 0.1649 0.4403; 0.8342 0.4150 0.4437; 0.6694 0.9995 0.6911; 0.8340 0.2511 0.6918; 0.6663 0.1743 0.9359; 0.8356 0.4176 0.9466; 0.6585 0.4974 0.1858; 0.8434 0.7563 0.1862; 0.6686 0.6653 0.4463; 0.8345 0.9153 0.4407; 0.6748 0.5037 0.6943; 0.8351 0.7511 0.6916; 0.6680 0.6676 0.9439; 0.8415 0.9137 0.9365"}}, "run_times": ["one phase's search with PET-MAD, and its r²SCAN+rVV10 relaxations in our DFT code, 6 runs (96 atoms): 98 to 223 s each on 8 vCPUs (AMD EPYC).", "one route's r²SCAN+rVV10 relaxations and elastic bands in our DFT code, with starts and steps from PET-MAD (96 atoms): 778 s on 8 vCPUs (AMD EPYC).", "r²SCAN+rVV10 single points in our DFT code, with a search for lower electronic states and Bader charges (96 atoms): 650 s on 16 vCPUs (Intel Xeon).", "the phases, bands and saddle relaxed again in r²SCAN, in our DFT code, with steps from PET-MAD (96 atoms): 414 s on 8 vCPUs (AMD EPYC).", "r²SCAN single points in our DFT code, with a search for lower electronic states (96 atoms): 412 s on 16 vCPUs (AMD EPYC 9755).", "the phases, bands and saddle relaxed again in PBEsol, in our DFT code, with steps from PET-MAD (96 atoms): 614 s on 8 vCPUs (Intel Xeon).", "PBEsol single points in our DFT code, with a search for lower electronic states (96 atoms): 37 s on 16 vCPUs (AMD EPYC 9R45).", "the phases, bands and saddle relaxed again in LDA, in our DFT code, with steps from PET-MAD (96 atoms): 307 s on 8 vCPUs (AMD EPYC).", "LDA single points in our DFT code, with a search for lower electronic states (96 atoms): 111 s on 16 vCPUs (AMD EPYC 9755).", "HSE06 single points in our DFT code, with a search for lower electronic states (96 atoms): 42 s on one H100."]}